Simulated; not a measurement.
{"formula": "Na5Nd4Si4O16F", "space_group": "I-4", "property": "lattice thermal conductivity", "of": {"temperature_K": 300}, "method": {"name": "the phonons' Boltzmann equation with three-phonon, four-phonon and isotope scattering, and wave-like tunnelling between branches, on forces from r²SCAN", "program": "Our DFT code, and phono3py 4.13, with our own scripts for the force constants, the four-phonon rates and the isotopes' scattering", "known_error": "In our test of r²SCAN near 300 K on 7 crystals with such strongly damped phonons, it was typically a factor of 1.4 from the measured value, and mostly too low. Our first tests had four-phonon rates from the quartic constants alone. With this record's method, on r²SCAN's or r²SCAN+rVV10's forces from our DFT code, 68 crystals' conductivities near 300 K lay a median of 12% above their measured values, and missed them by a factor of 1.3 on average. Most of those have no molecular ion."}, "notes": ["The crystal is taken as perfectly ordered, and any mixing of its elements on one kind of site, as in a solid solution, would usually lower the conductivity, and greatly if their masses differ widely.", "The conductivity is a mean over directions, for the perfect lattice as it is at 0 K, whether or not that survives to this temperature.", "The force constants were fitted to the forces in 70 randomly displaced supercells, with Born charges found by perturbation theory in our DFT code with r²SCAN.", "The strongest bonds set the cubic forces' share, which says little of a loosely held atom.", "The carriers' medians are weighted by the heat that each mode carries, and that of the free path needn't be the product of the other two. These medians follow whichever modes still carry the heat, so more scattering can raise them.", "Branches are counted from the lowest at each wavevector.", "The phonons' mesh has 162 wavevectors, and a listed mode's share of the heat is that of all its equivalent wavevectors together. The modes nearest Γ also stand for the longer waves that the mesh misses, so their shares, and those of the lowest frequencies, depend on the mesh. The four-phonon rates are sampled at random, so the lifetime and share of a mode that is scattered mostly that way can be far off.", "Tunnelling between branches is in the conductivity, and is left out of the shares of the heat and of the medians.", "The 4f levels of Nd, which scatter phonons and hold heat in a real crystal, are left out.", "An element's sites are numbered in the order in which the structure lists them.", "Wavevectors q are in the reciprocal axes of the conventional cell.", "Our tests of these vibrations against measurement had no crystal with a partly filled 4f shell in the core.", "The remaining notes are on the crystal's structure and ground state.", "Nd is calculated as trivalent, with its 4f electrons held in the core, so their moment and levels are left out. Its PAW file is pslibrary's, regenerated with an added f projector that was set by agreement with VASP.", "The gap in r²SCAN is usually too narrow, but the 4f levels that are left out, above all Pr's and Tb's, can really lie inside a wide gap, and make the real one narrower still."], "caution": "Some of these results are doubtful; see the notes after them.", "values": {"conductivity_W_per_m_K": 1.0, "conductivity_by_axis_W_per_m_K": {"a": 0.92, "b": 0.92, "c": 1.2}, "isotopically_pure_conductivity_W_per_m_K": 1.0, "conductivity_in_100_nm_grains_W_per_m_K": 0.97, "conductivity_by_axis_within_one_100_nm_grain_W_per_m_K": {"a": 0.89, "b": 0.89, "c": 1.1}, "frequency_below_which_heat_is_carried_in_100_nm_grains_cm-1": {"50%": 52, "90%": 322}, "percent_of_heat_by_the_lowest_three_branches_in_100_nm_grains": 60, "lattice_thermal_diffusivity_mm2_per_s": 0.43, "isochoric_heat_capacity_MJ_per_m3_K": 2.39, "heat_carriers": {"median_free_path_nm": null, "median_speed_km_per_s": 2.5, "median_lifetime_ps": null, "percent_of_heat_capacity_that_carries_half_the_heat": null}, "frequency_below_which_heat_is_carried_cm-1": {"50%": 46, "90%": 313}, "percent_of_heat_by_frequency_cm-1": {"0 to 100": 70, "100 to 200": 11, "200 to 300": 9, "300 to 400": 5, "400 to 500": 1, "500 to 600": 2, "over 600": 3}, "percent_of_heat_by_branch": {"1": 22, "2": 38, "3": 4, "4": 1, "5": 2, "6": 1, "7 to 90": 32}, "modes_that_carry_the_most_heat": [{"branch": 2, "at": "q = (1/3, 0, 1/9)", "equivalent_wavevectors": 8, "frequency_cm-1": 36, "speed_km_per_s": 3.0, "lifetime_ps": null, "percent_of_heat": null}, {"branch": 2, "at": "q = (1/3, 0, 0)", "equivalent_wavevectors": 4, "frequency_cm-1": 30, "speed_km_per_s": 3.0, "lifetime_ps": null, "percent_of_heat": null}, {"branch": 1, "at": "q = (0, 0, 1/9)", "equivalent_wavevectors": 2, "frequency_cm-1": 23, "speed_km_per_s": 3.4, "lifetime_ps": null, "percent_of_heat": null}, {"branch": 2, "at": "q = (0, 0, 1/9)", "equivalent_wavevectors": 2, "frequency_cm-1": 23, "speed_km_per_s": 3.4, "lifetime_ps": null, "percent_of_heat": null}, {"branch": 2, "at": "q = (1/3, 0, 2/9)", "equivalent_wavevectors": 8, "frequency_cm-1": 52, "speed_km_per_s": 2.9, "lifetime_ps": null, "percent_of_heat": null}, {"branch": 1, "at": "q = (1/3, 0, 1/9)", "equivalent_wavevectors": 8, "frequency_cm-1": 32, "speed_km_per_s": 2.5, "lifetime_ps": null, "percent_of_heat": null}, {"branch": 1, "at": "q = (1/3, 0, 0)", "equivalent_wavevectors": 4, "frequency_cm-1": 26, "speed_km_per_s": 2.7, "lifetime_ps": null, "percent_of_heat": null}, {"branch": 2, "at": "q = (1/3, 1/3, 1/9)", "equivalent_wavevectors": 8, "frequency_cm-1": 45, "speed_km_per_s": 2.7, "lifetime_ps": null, "percent_of_heat": null}], "heat_capacity_weighted_anharmonic_linewidth_percent_of_frequency": 5.9, "that_linewidth_without_four_phonon_scattering_percent": 3.6, "cubic_forces_at_classical_thermal_displacements_percent_of_harmonic": 15, "four_phonon_percent_of_heat_carrying_phonons_scattering": 23, "tunnelling_percent_of_conductivity": 53}, "structure": {"cell": {"a": 11.922, "c": 5.483}, "sites": [["Na", "2a", 0, 0, 0], ["Na", "8g", 0.0887, 0.3944, 0.4849], ["Nd", "8g", 0.1171, 0.8159, 0.4788], ["Si", "8g", 0.1016, 0.2476, 0.9905], ["O", "8g", 0.0362, 0.2155, 0.7396], ["O", "8g", 0.0464, 0.184, 0.2231], ["O", "8g", 0.106, 0.3835, 0.0293], ["O", "8g", 0.2021, 0.7697, 0.0532], ["F", "2b", 0, 0, 0.5]], "relaxed_in": "r²SCAN", "starting_structure": "a calculated one from the Materials Project"}, "ground_state": {"method": "r²SCAN", "program": "our DFT code", "energy_above_hull_meV_per_atom": 0, "magnetic_order_without_4f_moments": "none"}, "notes_on_the_results": {"notes": ["The isotopes' scattering is by Tamura's formula, with each atom's density of modes from our own sum over 11,111 wavevectors, in place of phono3py's widths.", "The four-phonon rates are our own sum of the golden rule. Beside the quartic constants, their amplitude has the cubic ones in second order, which cancel much of the quartic term where stiff bonds swing. Here four-phonon scattering still gives much of the mean linewidth. Small errors in the fitted constants can spoil that cancellation, so the linewidth may be too high, and the conductivity too low.", "Resonances, which the three-phonon rates already count, are subtracted from the four-phonon ones, and a rate that then falls below zero is set to zero.", "The conductivity along a and b may not be converged, since the mesh of phonons has no more wavevectors along a and b than the coarser one that checks it.", "In a piezoelectric crystal single modes' lifetimes are sensitive to the dynamical quadrupoles, which are left out. So the listed modes have no lifetimes or shares of the heat, and only the speed is given for the carriers.", "The conductivity would be 27% higher without four-phonon scattering, and unchanged in the relaxation-time approximation.", "Our own correction for the longest sound waves, which phono3py's mesh samples poorly, gives 8% of the conductivity.", "The grains' walls are taken to scatter every phonon. The conductivity in grains includes 0.54 W/(m K) of tunnelling, which was calculated again with the walls' scattering added to the modes' widths. The values by axis within one grain include tunnelling.", "Tunnelling isn't calculated again for the mean values without four-phonon scattering and with one isotope of each element, but is held at 0.54 W/(m K).", "By the fitted force constants, the lowest optical mode at Γ is 62 cm⁻¹, with 59% of its kinetic energy on Na (57% on Na1), 15% on O and 13% on Nd; and the lowest mode of the waves that double the cell, at q = (1/2, 1/2, 0), is 44 cm⁻¹, moving the atoms mostly perpendicular to c, with 56% of its kinetic energy on Nd and 26% on O. A mode can be low because its atoms are heavy, so these shares needn't show which atom is held most loosely.", "At 300 K its phonons are strongly damped. Heat then also shifts their frequencies, which is left out, and can change the value by a third or more.", "A separate calculation of its harmonic spectrum, by frozen waves, found no imaginary mode at its own wavevectors."]}, "run_times": {"this_property": ["Drawing of randomly displaced supercells: 3 s on 4 vCPUs (AMD EPYC).", "Our DFT code, r²SCAN single point, 8 runs (90 atoms): from 16 s (1 k-point) to 36 s (2 k-points) on 4 vCPUs, summing to 3.5 min.", "Our DFT code, r²SCAN single point, 66 runs: from 10 s (150 atoms, 1 k-point) to 50 s (150 atoms, 2×2×2 k-mesh) on 16 vCPUs, summing to 21 min.", "Our DFT code, r²SCAN DFPT permittivity and Born charges with their ground state (30 atoms, 24 k-points): 2.1 min on 16 vCPUs (AMD EPYC).", "phono3py and our own script, phonon Boltzmann transport with three-phonon scattering and randomly sampled four-phonon processes, after a fit of force constants to given forces (30 atoms, 162 three-phonon q-points): 15 min on 16 vCPUs (AMD EPYC).", "Together these used 11 vCPU-hours."]}}